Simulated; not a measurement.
{"defect": "interstitial O", "place": "5.9 Å into the amorphous InGa₃Zn₂O₈ from interface 1, amorphous InGa₃Zn₂O₈ under amorphous HfO₂", "stack": "amorphous HfO₂ on amorphous InGa₃Zn₂O₈", "series": ["interstitial O in a stack of amorphous HfO₂ on amorphous InGa₃Zn₂O₈, by its depth at interface 2, amorphous InGa₃Zn₂O₈ over amorphous HfO₂"], "model": "The clean cell has 260 atoms and is 11.0 × 11.0 Å in the plane. It repeats 14 Å of amorphous InGa₃Zn₂O₈ and 12 Å of amorphous HfO₂, with no vacuum. The periodic stack has 14 Å of amorphous InGa₃Zn₂O₈ and 12 Å of amorphous HfO₂, with two abrupt interfaces and no hydrogen. Both glasses were melted and quenched together, with walls to keep their cations from mixing, on the learned potential NEP89, and then annealed on the learned potential PET-MAD, while a restraint kept the layers from polarising along the normal. This one was chosen from 8 that r²SCAN relaxed, by their energies, gaps, built-in fields and odd coordinations. It was quenched as InGaZnO₄, and Ga then replaced half of the In, evenly in depth and on the sites with fewer neighbours. r²SCAN aged it by keeping whichever of 601 local disturbances lowered it, and relaxed its atoms and its period at a fixed area. The glass rearranged on that replacement, with atoms moving by up to 2.3 Å, so a site may have other neighbours than in the InGaZnO₄ stack. It is one model of many possible local structures.", "method": "Plane-wave PAW DFT in our DFT code, with waves that fade out about a cutoff of 510 eV and end at 561, the one k-point (¼, ¼, ¼) and 0.01 eV of Gaussian smearing. The meta-GGA r²SCAN and the screened hybrid HSE06 each relaxed all the atoms, at a fixed lattice. The learned potential PET-MAD, which knows no charge, relaxed 78 starts near this site and proposed 32 forms. Rough neutral single points, and then the relaxed states' orbitals, suggested which charges could be stable with the Fermi level between about 0.0 and 3.1 eV on HSE06's scale below. No charge past ±4 was tried, nor past ±2 in a cell that differs from the clean one only by an O atom or an added H. r²SCAN relaxed the likeliest forms, and some that were built by rule, with the charge 0, −1 or −2. In each charge that it held, it also relaxed any new form among the lowest two that another learned potential found from those forms and 32 or more distortions. That search had two rounds, whose starts and forms are counted together, repeats included. The second had more and other distortions, and handed up to twice as many forms to r²SCAN. HSE06 relaxed the lowest of them and further starts, with the charge 0, −1 or −2. Each charge's lowest state was then solved again, in every functional, with a free spin and a search for lower electronic states. A charge counts only if it stays at the defect. Its periodic images are removed by this study's own solution of Komsa and Pasquarello's model, with a Gaussian charge and a fitted dipole between layers of calculated permittivity, lined up at the far atoms. As a check, HSE06 relaxed each state again in a cell of twice the area, without that search. A layer's band edges are calculated apart, in the same functional on a k-mesh, and lined up by the potential at its inner atoms. They are the bulk material's, and lack a thin layer's confinement, though a monolayer's are those of the lone sheet. A crystal's have r²SCAN's shift from spin–orbit coupling, which nothing else has, and a glass's lie in the tails of its bands. No energy has vibrations or temperature.", "known_errors": "Against 10 measured levels of dangling bonds at Si and SiC under SiO₂, HSE06 was 0.58 eV off on average (28% of the gap). That failed our check, as it did no better between like cases than predicting no change. On Si its +1/0 levels were on average 0.31 eV too low (28%), and its 0/−1 levels 0.13 eV too high (12%). On SiC those of a C adatom over a second-layer C, which may not be the measured centre, were 2.01 eV too high (62%). Against 46 measured levels of main-group defects in bulk crystals, placed in the middle of such stacks' channels, HSE06 gave a value for 43, and was 0.13 eV off on average (7% of the gap). That missed our marks, but beat predicting no change between like cases. Against 24 measured levels of transition metals placed likewise, HSE06 was 0.18 eV off on average (13% of the gap). That passed our check. Against 9 measured levels in insulators, which are less surely assigned, HSE06 gave a value for 7, and was 0.54 eV off on average (8% of the insulator's calculated gap), mostly too low. That missed our marks, but beat predicting no change between like cases. Against 36 measured valence offsets at insulators, HSE06 was 0.73 eV off on average (36% of their size), mostly too low. That missed our marks, but beat predicting no change between like cases. HSE06's isotropic hyperfine couplings were a median of 22% from 9 measured ones. That missed our marks, but beat predicting no change between like cases. A 4×4 k-mesh moved r²SCAN's formation energies of seven defects by up to 0.03 eV (about 1%) in a stack on Si that is 12 Å wide, and a Si vacancy's by 0.18 eV (about 5%) in one of 11 Å. The search for forms had one round unless the method says two, and it can miss a lower one, above all in a glass. After one round, a harder search put some charge over 0.1 eV lower in r²SCAN in 18 of 70 random defects, by 0.55 eV on average (19% of those formation energies) and up to 1.3. After two, a third round did so in 8 of 50 others, by 0.47 eV on average (23% of those formation energies) and up to 1.0. A state with fewer than two unpaired electrons had our DFT code's light search for lower electronic states, and its standard one lowered none of 180 such states. In 139 defects, VASP's r²SCAN levels on the same structures differed by 0.02 eV on average (0.8% of the first layer's HSE06 gap).", "notes": ["In charge −1 the atoms ended in different forms in HSE06 and r²SCAN, so part of their difference is one of structure.", "In HSE06's charge −2 the stack has rebonded well beyond the defect, and an atom over 5 Å away has moved by over 1 Å. Its energy and levels include that rearrangement.", "In HSE06's charge −1 the added atom has displaced one of the stack's own, which leaves O77 as the interstitial. ", "A cell of twice the area moves HSE06's energy of charge −2 by +0.31 eV, so the values aren't converged to better than that.", "In a cell of twice the area, charge −2 relaxed to other bonds, which is part of its change there.", "A level within about 1 eV of an edge of amorphous InGa₃Zn₂O₈ may be that of a carrier which the glass traps by itself, beside the defect.", "In charge −1 it lies 3.5 Å into the amorphous InGa₃Zn₂O₈ from interface 2, amorphous InGa₃Zn₂O₈ over amorphous HfO₂.", "In charge −2 it lies 6.6 Å into the amorphous InGa₃Zn₂O₈ from interface 2, amorphous InGa₃Zn₂O₈ over amorphous HfO₂.", "In HSE06 the valence band of amorphous HfO₂ reaches into the gap of amorphous InGa₃Zn₂O₈, to 0.38 eV, so a level or a Fermi level under that lies in that band."], "conventions": "Edges, levels and orbitals count from each functional's own valence edge of amorphous InGa₃Zn₂O₈, where that layer comes nearest to the defect. A formation energy has the Fermi level there, and exchanges atoms with O₂ molecules. Atoms keep their numbers in the clean stack. The near atoms' places count from the defect's centre, with z across the layers. Each is at its periodic image nearest that, so a bond may cross the cell's edge. An IAO charge is an atom's charge in our DFT code's intrinsic atomic orbitals. A distortion includes any shift of whole layers against each other, which so small a cell can exaggerate.", "band_edges_eV": {"HSE06": {"amorphous InGa₃Zn₂O₈": {"valence": 0.0, "conduction": 2.86}, "amorphous HfO₂": {"valence": 0.38, "conduction": 5.94}}, "HISS": {"amorphous InGa₃Zn₂O₈": {"valence": 0.0, "conduction": 3.81}, "amorphous HfO₂": {"valence": 0.42, "conduction": 6.77}}, "TASK": {"amorphous InGa₃Zn₂O₈": {"valence": 0.0, "conduction": 2.71}, "amorphous HfO₂": {"valence": 0.25, "conduction": 5.56}}, "r²SCAN": {"amorphous InGa₃Zn₂O₈": {"valence": 0.0, "conduction": 1.71}, "amorphous HfO₂": {"valence": 0.27, "conduction": 4.72}}}, "lowest held charges as the Fermi level rises through the gap of amorphous InGa₃Zn₂O₈": {"HSE06": ["0", "−2"], "HISS": ["0", "−2"], "TASK": ["0", "−2"], "r²SCAN": ["0", "−2"]}, "charge_transition_levels": [{"charges": "0/−1", "eV": {"HSE06": 2.34, "HISS": 3.01, "TASK": 1.07, "r²SCAN": 1.14}, "against amorphous InGa₃Zn₂O₈": {"in the gap": ["HSE06", "HISS", "TASK", "r²SCAN"]}, "in_HSE06": {"both_charges_can_be_the_lowest": false, "mass_weighted_distortion_angstrom_root_u": 16.9, "note": "The two charges differ in their bonds, so the distortion and any relaxation energy include that rebonding, which may have a barrier.", "from the edges of amorphous InGa₃Zn₂O₈, eV": {"over_valence": 2.34}, "from the edges of amorphous HfO₂, eV": {"over_valence": 1.96, "under_conduction": 3.6}, "eV in a cell of twice the area": 2.38}}, {"charges": "0/−2", "eV": {"HSE06": 1.8, "HISS": 2.31, "r²SCAN": 0.84}, "against amorphous InGa₃Zn₂O₈": {"in the gap": ["HSE06", "HISS", "TASK", "r²SCAN"]}, "in_HSE06": {"both_charges_can_be_the_lowest": true, "mass_weighted_distortion_angstrom_root_u": 28.9, "note": "The two charges differ in their bonds, so the distortion and any relaxation energy include that rebonding, which may have a barrier.", "from the edges of amorphous InGa₃Zn₂O₈, eV": {"over_valence": 1.8, "under_conduction": 1.06}, "from the edges of amorphous HfO₂, eV": {"over_valence": 1.42, "under_conduction": 4.14}, "eV in a cell of twice the area": 1.96}}, {"charges": "−1/−2", "eV": {"HSE06": 1.26, "HISS": 1.6, "r²SCAN": 0.54}, "against amorphous InGa₃Zn₂O₈": {"in the gap": ["HSE06", "HISS", "TASK", "r²SCAN"]}, "in_HSE06": {"both_charges_can_be_the_lowest": false, "mass_weighted_distortion_angstrom_root_u": 28.4, "note": "The two charges differ in their bonds, so the distortion and any relaxation energy include that rebonding, which may have a barrier.", "from the edges of amorphous InGa₃Zn₂O₈, eV": {"over_valence": 1.26, "under_conduction": 1.6}, "from the edges of amorphous HfO₂, eV": {"over_valence": 0.88, "under_conduction": 4.67}, "at the fixed atoms of charge −1": {"vertical_level_eV": 3.68, "relaxation_energy_eV": 2.41}, "eV in a cell of twice the area": 1.55}}], "U = E(q+1) + E(q−1) − 2E(q), in eV, by q": {"−1": {"HSE06": -1.07, "HISS": -1.41, "r²SCAN": -0.6}}, "charge_states": [{"charge": "0", "formation_energy_eV": {"HSE06": 1.29, "HISS": 1.17, "r²SCAN": 1.14}, "in_HSE06": {"net_spin_moment_mu_B": 0, "atoms": [{"atom": "O261", "bonds_angstrom": {"O211": 1.444, "Ga29": 1.867, "Zn47": 2.003}, "bond_angles_degrees": [94.0, 101.8, 127.1], "iao_charge": -0.53}, {"atom": "Ga29", "bonds_angstrom": {"O261": 1.867, "O185": 1.88, "O121": 1.944, "O251": 1.966, "O197": 1.972}, "iao_charge": 1.12, "iao_charge_in_the_clean_stack": 1.09}, {"atom": "O211", "bonds_angstrom": {"O261": 1.444, "Ga8": 2.005, "In26": 2.249}, "bond_angles_degrees": [108.7, 110.0, 141.2], "iao_charge": -0.45, "iao_charge_in_the_clean_stack": -0.91}, {"atom": "Zn47", "bonds_angstrom": {"O105": 1.872, "O68": 1.885, "O261": 2.003, "O122": 2.063}, "bond_angles_degrees": [87.5, 95.8, 96.3, 111.5, 119.8, 137.2], "iao_charge": 1.55, "iao_charge_in_the_clean_stack": 1.54}], "new_bonds_angstrom": {"Ga29–O261": 1.87, "Zn47–O261": 2.0, "O211–O261": 1.44}, "broken_bonds_angstrom": {"Ga29–O211": 2.58, "Zn47–O211": 2.55}, "largest_move_of_a_host_atom_angstrom": {"within 5 Å": 0.68, "beyond": 0.14}, "included_correction_for_periodic_images_eV": 0.0, "near_atoms_angstrom": {"O261": [0.0, 0.0, 0.0], "O211": [0.57, -1.09, 0.75], "Ga29": [0.28, 1.44, 1.15], "Zn47": [-1.73, -0.95, -0.35], "Ga8": [2.22, -1.74, -0.19], "O251": [-0.67, 0.67, 2.69], "O68": [-1.21, -1.72, -1.99], "O121": [-1.41, 2.38, 0.91], "O185": [1.16, 2.7, 0.07], "O253": [2.65, -0.34, -1.3], "O122": [-2.58, 0.57, -1.45], "In26": [-0.74, -1.57, 2.52], "O197": [1.83, 1.12, 2.33], "O77": [-0.01, 0.74, -3.09], "O105": [-2.53, -1.52, 1.24], "Ga17": [-2.39, 2.24, -0.63], "O119": [1.07, -3.19, -0.65]}}, "change of HSE06's formation energy in a cell of twice the area, eV": -0.02, "higher_forms_without_the_electronic_search": {"HSE06": [{"eV_higher": 0.03, "net_spin_moment_mu_B": 0, "new_bonds_angstrom": {"Ga17–O245": 2.11, "Ga29–O261": 1.89, "Zn47–O261": 1.97, "O121–O261": 1.43}, "broken_bonds_angstrom": {"Ga29–O121": 2.83, "Ga40–O123": 2.55, "Zn47–O122": 2.45}}], "r²SCAN": [{"eV_higher": 0.03, "net_spin_moment_mu_B": 0, "new_bonds_angstrom": {"Ga17–O245": 2.11, "Ga29–O261": 1.89, "Zn47–O261": 1.97, "O121–O261": 1.47}, "broken_bonds_angstrom": {"Ga29–O121": 2.85, "Ga40–O123": 2.66, "Zn47–O122": 2.42}}, {"eV_higher": 0.15, "net_spin_moment_mu_B": 0, "new_bonds_angstrom": {"Ga1–O261": 1.92, "Ga10–O231": 2.09, "In24–O222": 2.45, "Ga40–O261": 1.96, "Zn44–O77": 2.25, "O77–O261": 1.51}, "broken_bonds_angstrom": {"Ga40–O77": 2.9, "Zn44–O231": 2.55}}, {"eV_higher": 0.34, "net_spin_moment_mu_B": 0, "new_bonds_angstrom": {"Ga16–O261": 2.04, "Ga17–O261": 1.92, "Zn47–O261": 2.09, "O122–O261": 1.51}, "broken_bonds_angstrom": {"Ga16–O122": 2.38, "Ga17–O122": 2.44, "Ga40–O123": 2.97, "Zn47–O122": 3.08}}, {"eV_higher": 0.46, "net_spin_moment_mu_B": 0, "new_bonds_angstrom": {"Ga1–O261": 2.09, "In24–O261": 2.19, "O77–O261": 1.51}, "broken_bonds_angstrom": {"In24–O77": 2.79}}, {"eV_higher": 0.85, "net_spin_moment_mu_B": 0, "new_bonds_angstrom": {"Ga16–O261": 1.92, "Ga17–O261": 1.85, "O122–O261": 1.45}, "broken_bonds_angstrom": {"Ga16–O122": 2.91, "Ga17–O122": 2.43, "Ga40–O123": 2.55}}, {"eV_higher": 1.04, "net_spin_moment_mu_B": 0, "new_bonds_angstrom": {"Ga1–O261": 1.89, "Ga14–O261": 2.01, "Ga17–O261": 2.09, "Zn45–O236": 2.3, "O236–O261": 1.54}, "broken_bonds_angstrom": {"Ga1–O236": 2.58, "Ga14–O236": 2.78}}]}}, {"charge": "−1", "formation_energy_eV": {"HSE06": 3.63, "HISS": 4.19, "r²SCAN": 2.28}, "in_HSE06": {"net_spin_moment_mu_B": 1, "atoms": [{"atom": "O261", "bonds_angstrom": {"Ga1": 1.892, "Ga40": 1.896}, "bond_angles_degrees": [112.1], "iao_charge": -0.64}, {"atom": "O77", "bonds_angstrom": {"Ga1": 1.903, "Zn44": 2.013, "In24": 2.115}, "bond_angles_degrees": [111.3, 122.6, 122.7], "iao_charge": -0.74}, {"atom": "Ga14", "bonds_angstrom": {"O188": 1.861, "O185": 1.896, "O124": 1.906, "O236": 1.961, "O121": 2.11}, "iao_charge": 1.09, "iao_charge_in_the_clean_stack": 1.1}, {"atom": "O115", "bonds_angstrom": {"Ga4": 1.837, "Ga30": 1.871, "In34": 2.091}, "bond_angles_degrees": [114.1, 116.7, 127.9], "iao_charge_in_the_clean_stack": -0.78}, {"atom": "Ga40", "bonds_angstrom": {"O68": 1.834, "O134": 1.864, "O261": 1.896, "O122": 2.06, "O123": 2.066}, "iao_charge": 1.08, "iao_charge_in_the_clean_stack": 1.1}, {"atom": "Zn44", "bonds_angstrom": {"O186": 2.004, "O77": 2.013, "O110": 2.08, "O134": 2.165, "O230": 2.224}, "iao_charge": 1.53, "iao_charge_in_the_clean_stack": 1.52}, {"atom": "O231", "bonds_angstrom": {"Ga10": 1.987, "In32": 2.127, "In24": 2.236}, "bond_angles_degrees": [95.4, 101.6, 115.5], "iao_charge": -0.85, "iao_charge_in_the_clean_stack": -0.94}], "new_bonds_angstrom": {"Ga1–O261": 1.89, "Ga10–O231": 1.99, "Ga14–O121": 2.11, "Ga40–O261": 1.9, "Zn44–O77": 2.01}, "broken_bonds_angstrom": {"Ga14–O115": 3.06, "Ga40–O77": 3.11, "Zn44–O231": 2.73}, "largest_move_of_a_host_atom_angstrom": {"within 5 Å": 1.35, "beyond": 0.56}, "hirshfeld_spins": {"O261": 0.48, "O77": 0.44}, "hyperfine_couplings_MHz": [{"atom": "O261", "isotope": "O-17", "isotropic": -61.0, "principal_values": [-231.4, 23.5, 24.9]}, {"atom": "O77", "isotope": "O-17", "isotropic": -54.1, "principal_values": [-214.8, 26.1, 26.4]}, {"atom": "In32", "isotope": "In-115", "isotropic": -34.2, "principal_values": [-35.0, -34.7, -32.7]}, {"atom": "O230", "isotope": "O-17", "isotropic": -14.3, "principal_values": [-26.5, -8.3, -8.1]}], "localised_orbitals": [{"eV": 3.35, "spin": "down", "filling": 0.0, "share_on_the_near_atoms": 0.89, "largest_shares": {"O261": 0.43, "O77": 0.39}}], "included_correction_for_periodic_images_eV": 0.03, "near_atoms_angstrom": {"O211": [0.28, -0.57, 0.53], "Ga29": [0.38, 1.2, 1.1], "Zn47": [-1.44, -0.94, -0.34], "O261": [-0.47, 0.63, -2.39], "Ga8": [2.05, -1.57, -0.14], "O121": [-1.15, 2.31, 0.46], "O251": [-0.72, 0.73, 2.67], "O185": [1.29, 2.56, 0.13], "O253": [2.59, -0.21, -1.26], "In26": [-0.79, -1.55, 2.41], "O122": [-2.75, 0.39, -1.25], "O68": [-1.37, -1.91, -1.99], "O119": [0.86, -2.98, -0.5], "O105": [-2.58, -1.54, 1.16], "O197": [1.84, 1.1, 2.43], "Ga17": [-2.52, 2.14, -0.79], "Ga40": [-1.93, -0.44, -2.94], "Ga14": [-0.02, 3.47, -0.89], "In24": [2.1, -0.24, -3.28], "O236": [-1.56, 3.07, -2.03], "Ga1": [-0.38, 2.26, -3.35], "O77": [0.58, 0.87, -4.23], "O124": [0.86, 3.47, -2.58], "Ga30": [2.77, 3.62, 0.51], "In34": [0.58, -4.61, 0.89], "O123": [-3.78, -1.35, -2.79], "O188": [-0.74, 5.04, -0.21], "O134": [-2.06, -0.12, -4.78], "O115": [2.19, 5.34, 0.08], "Zn44": [-0.16, -0.12, -5.82], "Ga4": [3.4, -4.68, -0.91], "O231": [2.53, -0.37, -5.47], "O110": [0.11, -2.17, -6.01], "In32": [2.62, 1.73, -5.78], "O230": [0.66, 1.82, -6.54], "Ga10": [4.28, -1.32, -5.48], "O186": [-0.82, 0.2, -7.69]}}, "change of HSE06's formation energy in a cell of twice the area, eV": 0.02, "higher_forms_without_the_electronic_search": {"r²SCAN": [{"eV_higher": 0.04, "net_spin_moment_mu_B": 1, "new_bonds_angstrom": {"Ga1–O261": 1.89, "Ga10–O231": 2.0, "Ga14–O121": 2.11, "Ga40–O261": 1.9, "Zn44–O77": 2.0, "Hf152–O231": 2.8}, "broken_bonds_angstrom": {"Ga14–O115": 3.04, "Ga40–O77": 3.12, "Zn44–O231": 2.71}}, {"eV_higher": 0.1, "net_spin_moment_mu_B": 1, "new_bonds_angstrom": {"Ga1–O261": 1.92, "Ga10–O231": 2.06, "Ga14–O121": 2.05, "In24–O222": 2.43, "Ga40–O206": 2.02, "Ga40–O261": 1.88, "Zn44–O77": 2.12}, "broken_bonds_angstrom": {"Ga14–O115": 3.05, "In38–O98": 2.67, "Ga40–O122": 3.26, "Ga40–O123": 3.5, "Zn44–O231": 2.55}}]}}, {"charge": "−2", "formation_energy_eV": {"HSE06": 4.89, "HISS": 5.79}, "in_HSE06": {"net_spin_moment_mu_B": 0, "atoms": [{"atom": "O261", "bonds_angstrom": {"Ga14": 1.835, "Ga29": 1.923, "Ga1": 2.061}, "bond_angles_degrees": [89.2, 115.4, 138.4], "iao_charge": -0.8}, {"atom": "Ga14", "bonds_angstrom": {"O261": 1.835, "O188": 1.849, "O115": 1.915, "O124": 1.916}, "bond_angles_degrees": [84.4, 89.7, 118.0, 118.7, 124.3, 125.9], "iao_charge": 1.07, "iao_charge_in_the_clean_stack": 1.1}, {"atom": "O185", "bonds_angstrom": {"Ga29": 1.842, "Ga30": 1.882, "Ga33": 2.0}, "bond_angles_degrees": [96.5, 129.1, 132.6], "iao_charge": -0.78, "iao_charge_in_the_clean_stack": -0.77}, {"atom": "O236", "bonds_angstrom": {"Ga17": 1.796, "Ga1": 1.836, "Zn54": 2.049}, "bond_angles_degrees": [101.5, 117.8, 123.1], "iao_charge": -0.92}, {"atom": "Ga20", "bonds_angstrom": {"O197": 1.803, "O218": 1.842, "O83": 1.901, "O112": 1.93}, "bond_angles_degrees": [94.5, 104.4, 111.3, 114.2, 114.4, 116.4], "iao_charge": 1.06, "iao_charge_in_the_clean_stack": 1.07}, {"atom": "O82", "bonds_angstrom": {"Ga15": 1.867, "Zn60": 1.953, "Zn58": 1.978, "Zn55": 2.148}, "bond_angles_degrees": [83.5, 95.4, 102.0, 112.8, 113.3, 146.6], "iao_charge": -1.15, "iao_charge_in_the_clean_stack": -1.03}, {"atom": "In25", "bonds_angstrom": {"O245": 2.035, "O66": 2.038, "O240": 2.104, "O65": 2.294, "O69": 2.475}, "iao_charge": 1.22, "iao_charge_in_the_clean_stack": 1.24}, {"atom": "O116", "bonds_angstrom": {"Ga30": 1.873, "Zn56": 1.957, "In37": 2.191}, "bond_angles_degrees": [101.7, 105.3, 149.4], "iao_charge": -0.94, "iao_charge_in_the_clean_stack": -0.9}], "new_bonds_angstrom": {"Ga1–O261": 2.06, "Ga14–O261": 1.83, "In25–O69": 2.48, "Ga29–O261": 1.92, "Ga33–O185": 2.0, "Zn52–O124": 2.06, "Zn54–O236": 2.05, "Zn55–O82": 2.15, "O64–Hf173": 2.17, "O89–Hf174": 2.31}, "broken_bonds_angstrom": {"Ga14–O185": 3.01, "Ga14–O236": 2.91, "Ga20–O82": 3.11, "In25–O116": 3.16, "Ga29–O197": 3.92, "Ga40–O123": 2.66, "Zn57–O193": 2.74, "O64–Hf180": 2.86, "O89–Hf173": 3.02, "O109–Hf147": 3.4}, "largest_move_of_a_host_atom_angstrom": {"within 5 Å": 1.35, "beyond": 1.33}, "included_correction_for_periodic_images_eV": 0.02, "near_atoms_angstrom": {"O211": [0.17, -0.34, 0.33], "Ga29": [0.01, 1.52], "Zn47": [-1.62, -0.88, -0.38], "Ga8": [1.89, -1.45, -0.11], "O261": [0.42, 2.37, -1.12], "O251": [-0.74, 2.6], "In26": [-0.9, -1.36, 2.39], "O253": [2.6, -0.24, -1.28], "O121": [-1.67, 2.34, 0.57], "O68": [-1.32, -1.66, -2.08], "O119": [0.72, -2.88, -0.41], "O122": [-2.71, 0.54, -1.56], "O185": [1.23, 2.59, 1.41], "O105": [-2.68, -1.35, 1.13], "O77": [-0.05, 0.74, -3.23], "O112": [2.98, -1.17, 1.44], "Ga17": [-2.69, 2.33, -0.94], "Ga1": [-0.38, 2.54, -3.01], "Zn56": [3.83, 1.25, -1.06], "Ga20": [3.61, 0.47, 2.24], "Ga14": [0.58, 4.2, -1.06], "O236": [-1.9, 3.25, -2.26], "Ga30": [2.8, 3.38, 0.73], "O197": [2.56, 1.21, 3.51], "O116": [3.23, 3.11, -1.08], "O83": [4.19, 1.77, 0.99], "Ga33": [1.14, 3.68, 3.08], "O124": [0.78, 4.06, -2.96], "O188": [-0.77, 5.15, -0.22], "O65": [-4.34, 3.06, -0.54], "O115": [1.88, 5.18, -0.06], "In37": [2.89, 3.59, -3.19], "O218": [5.17, -0.27, 2.88], "Zn54": [-2.91, 3.9, -3.92], "Zn58": [4.5, 3.35, 3.53], "O245": [-3.4, 5.36, -2.68], "Ga15": [5.15, -0.04, 4.81], "Zn60": [3.5, 2.26, 5.69], "O82": [5.08, 1.81, 4.63], "O240": [5.0, 3.64, -3.59], "In25": [-5.17, 4.67, -1.95], "O66": [4.81, 5.48, -0.38], "Zn55": [-4.07, 2.18, 5.66], "O69": [-5.44, -4.14, -3.08]}}, "change of HSE06's formation energy in a cell of twice the area, eV": 0.31, "higher_forms_without_the_electronic_search": {"HSE06": [{"eV_higher": 0.22, "net_spin_moment_mu_B": 0, "new_bonds_angstrom": {"Ga1–O261": 1.86, "Ga10–O231": 2.05, "Ga14–O121": 2.01, "Ga17–O261": 2.01, "Ga40–O261": 1.85, "Zn44–O77": 2.08, "Zn45–O236": 2.21}, "broken_bonds_angstrom": {"Ga14–O115": 3.06, "In38–O98": 2.79, "Ga40–O122": 3.47, "Ga40–O123": 3.36, "Zn44–O231": 2.52}}], "r²SCAN": [{"eV_higher": 0.19, "net_spin_moment_mu_B": 0, "new_bonds_angstrom": {"Ga1–O261": 1.87, "Ga10–O231": 2.06, "Ga14–O121": 2.01, "Ga17–O261": 2.04, "In24–O222": 2.43, "Ga40–O206": 2.26, "Ga40–O261": 1.87, "Zn44–O77": 2.08, "Zn45–O236": 2.24, "Hf152–O231": 2.75}, "broken_bonds_angstrom": {"Ga14–O115": 3.06, "In38–O98": 2.77, "Ga40–O122": 3.53, "Ga40–O123": 3.47, "Zn44–O231": 2.54}}, {"eV_higher": 0.27, "net_spin_moment_mu_B": 0, "new_bonds_angstrom": {"Ga17–O261": 1.89, "Ga19–O121": 1.93, "Ga29–O261": 1.84, "Zn47–O261": 1.88, "Zn49–O215": 2.23}, "broken_bonds_angstrom": {"Ga29–O121": 2.92, "Ga40–O123": 2.58, "Zn47–O122": 2.86, "Zn49–O98": 2.93}}, {"eV_higher": 0.36, "net_spin_moment_mu_B": 0, "new_bonds_angstrom": {"Ga17–O261": 1.89, "Ga19–O121": 1.92, "Ga29–O261": 1.84, "Zn47–O261": 1.89}, "broken_bonds_angstrom": {"Ga29–O121": 2.91, "Ga40–O123": 2.61, "Zn47–O122": 2.89}}, {"eV_higher": 0.45, "net_spin_moment_mu_B": 0, "new_bonds_angstrom": {"Ga17–O261": 1.97, "Ga29–O261": 1.82, "In34–O211": 2.43, "Zn47–O261": 1.88, "Zn51–O95": 2.19}, "broken_bonds_angstrom": {"Ga29–O211": 3.33, "Ga40–O123": 2.55, "Zn47–O122": 3.03}}, {"eV_higher": 0.92, "net_spin_moment_mu_B": 0, "new_bonds_angstrom": {"Ga1–O261": 1.95, "Ga14–O261": 1.89, "Ga17–O261": 2.03, "Ga22–O245": 2.22, "Zn45–O236": 2.27, "Zn54–O236": 2.0}, "broken_bonds_angstrom": {"Ga14–O115": 2.49}}]}}], "agreement_of_the_functionals": {"formation_energies_of_one_sign": "3 of 3"}, "run_times": ["r²SCAN relaxation in our DFT code, 25 runs (260 to 261 atoms): 181 to 1,225 s each on 16 vCPUs (AMD EPYC, AMD EPYC 9755, AMD EPYC 9R45, Intel Xeon, Intel Xeon 6975P-C, Intel Xeon Platinum 8259CL, Intel Xeon Platinum 8488C).", "search of the defect's forms with the learned potential PET-MAD, 2 runs (261 atoms): 314 to 487 s each on 16 vCPUs (AMD EPYC, Intel Xeon).", "r²SCAN single point with a search for lower states in our DFT code, 5 runs (260 to 261 atoms): 201 to 398 s each on 32 vCPUs (AMD EPYC, AMD EPYC 9755).", "r²SCAN rough single points on the proposed forms in our DFT code, 8 runs (261 atoms): 167 to 357 s each on 16 vCPUs (AMD EPYC, AMD EPYC 9755, Intel Xeon 6975P-C).", "relaxations with a learned potential, and not DFT, 6 runs (261 atoms): 9 to 22 s each on one shared H100.", "HSE06 relaxation in our DFT code, 8 runs (260 to 261 atoms): 405 to 2,540 s each on 32 vCPUs (AMD EPYC, Intel Xeon).", "HSE06 single point with a search for lower states in our DFT code, 5 runs (260 to 261 atoms): 1,134 to 2,120 s each on 32 vCPUs (AMD EPYC, Intel Xeon).", "HISS single point with a search for lower states in our DFT code, 4 runs (260 to 261 atoms): 1,678 to 2,588 s each on 32 vCPUs (AMD EPYC, Intel Xeon).", "TASK single point with a search for lower states in our DFT code, 4 runs (260 to 261 atoms): 183 to 550 s each on 32 vCPUs (AMD EPYC, Intel Xeon).", "HSE06 relaxation in our DFT code (520 atoms): 54 s on one H200.", "HSE06 relaxation in our DFT code, 3 runs (521 atoms): 73 to 138 s each on one H100."]}